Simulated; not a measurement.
{"formula": "NaVO(PO4)", "space_group": "Pnma", "property": "orbital make-up of the electronic states", "method": {"name": "r²SCAN+U (U = 1 eV on V), with Löwdin's projections of the states", "program": "our DFT code", "known_error": "In our tests on eleven compounds of Cr to Ni, VASP's U, which acts on other orbitals than our DFT code's, gave the d states 1 to 9 points more of the valence edge, in one made the lowest empty state another band's, and moved the d states' centre up by up to 0.4 eV and the anion's p down by up to 0.6 in the five where those were compared, while another choice of orbitals often changes a share by 10 to 60% of itself."}, "notes": ["Our DFT code projects the states on free atoms' orbitals, made orthogonal by Löwdin's method, and our own script averages over energy, so counts and shares are approximate.", "A shell's centre is the mean energy of the middle 80% of its filled states, over all its element's atoms, and its marks are the means around their 10% and 90% points. Its count includes its share of the bonds, so a formally empty shell has one too.", "What a shell has below the lowest energy that is counted, as in the 2s bands of N, O and F, is left out, so its count can be short.", "Energies are from the valence-band top, and states are counted down to −12 eV. A shell may have gaps between its marks, so its centre is a mean and needn't be a level. Weight in a distant band can pull a mark far out, and the centre too.", "The U lowers the filled states of the shell that it acts on and raises the empty ones, so these figures depend on its size.", "The shares of the highest filled and the lowest empty state are means over any states that are degenerate with them. Those within 0.3 eV can differ, since a flatter band nearby can outweigh that state.", "The rest of the states lies in shells that aren't named, such as most elements' outer s, or in no orbital, as between the atoms. Most metals' empty p shells aren't projected on, so their neighbours' counts and shares take in part of that weight.", "The remaining notes are on the crystal's structure and ground state.", "r²SCAN+U can choose the wrong magnetic order, or give one to a crystal that really has none.", "A U can give moments to a compound with one d electron that really has none, as it does the metal SrVO₃, and VO₂, whose ions really pair."], "caution": "The crystal's structure or ground state is in some doubt; see the notes after the results.", "structure": {"cell": {"a": 7.404, "b": 6.387, "c": 7.692}, "sites": [["Na", "4a", 0, 0, 0], ["V", "4c", 0.1726, 0.25, 0.2871], ["P", "4c", 0.3773, 0.25, 0.8933], ["O", "4c", 0.057, 0.25, 0.5081], ["O", "4c", 0.2168, 0.25, 0.022], ["O", "4c", 0.3925, 0.25, 0.3233], ["O", "8d", 0.1343, 0.5576, 0.2726]], "relaxed_in": "r²SCAN+U (U = 1 eV on V)", "starting_structure": "a calculated one from the Materials Project"}, "values": {"filled_shells": {"V 3d": {"electrons_per_atom": 3.0, "centre_eV": -3.41, "lower_mark_eV": -6.5, "upper_mark_eV": -0.1}, "P 3p": {"electrons_per_atom": 1.0, "centre_eV": -6.11, "lower_mark_eV": -7.0, "upper_mark_eV": -3.3}, "O 2p": {"electrons_per_atom": 5.0, "centre_eV": -3.78, "lower_mark_eV": -7.0, "upper_mark_eV": -1.6}}, "shares_within_0.3_eV_of_the_valence_band_top_percent": {"V 3d": 67, "O 2p": 30, "P 3p": 1, "the rest": 2}, "shares_within_0.3_eV_of_the_conduction_band_bottom_percent": {"V 3d": 74, "O 2p": 21, "P 3p": 1, "the rest": 3}, "shares_of_the_highest_filled_state_percent": {"V 3d": 65, "O 2p": 32, "P 3p": 1, "the rest": 2}, "shares_of_the_lowest_empty_state_percent": {"V 3d": 77, "O 2p": 18, "P 3p": 2, "the rest": 3}}, "ground_state": {"method": "r²SCAN+U", "program": "our DFT code", "energy_above_hull_meV_per_atom": 32, "magnetic_order": "antiferromagnetic"}, "notes_on_the_results": {"notes": ["The remaining notes are on the crystal's structure and ground state.", "The crystal lies 32 meV per atom above another structure of this formula, a measured one (COD 8104522) in space group P2_1/c.", "The electrons with a U may settle in several states, and this is the lowest that a search found in this cell."]}, "run_times": {"this_property": ["Our DFT code, r²SCAN+U single point with density of states (32 atoms, 4×4×4 k-mesh, 576-point k-mesh for the density of states, spin-polarised): 3.8 min on 16 vCPUs (AMD EPYC)."]}}